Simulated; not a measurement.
{"formula": "CaY2VO6", "space_group": "P1", "property": "magnetic ordering temperature, exchange couplings and magnons", "method": {"name": "r²SCAN+U (U = 1 eV on V) fit to collinear orders' energies, with a classical Monte Carlo", "program": "The DFT code and UppASD 6.0.2", "known_error": "On oxides and fluorides with a U it was mostly too low, and came within a quarter of the measured ordering temperature for 7 of 9 in our first test but only 1 of 11 in a second, where it gave 0.1 to 2 times the measured one, and it was far too high for a ferromagnetic iodide."}, "notes": ["These values belong to the calculated collinear order, which may well not be the real one, and another order would have others.", "The couplings are from the energies of collinear orders, with the relaxed crystal held. 28 runs were made, in cells of up to 40 atoms. The k-meshes have 16 to 36 points.", "The Curie–Weiss temperature is much rougher than an ordering temperature, and can have the wrong sign where couplings compete.", "A coupling's neighbours are the number of such pairs that an atom of its first site has, on average.", "With the same couplings, quantum spins S would have mean-field and Curie–Weiss temperatures (S + 1)/S times as large as these classical ones.", "With a U the couplings and magnons may still be too strong. Classical spins order too low, which can hide that in the temperature.", "The remaining notes are on the crystal's structure and ground state.", "r²SCAN+U can choose the wrong magnetic order, or give one to a crystal that really has none.", "A U can give moments to a compound with one d electron that really has none, as it does the metal SrVO₃, and VO₂, whose ions really pair."], "caution": "The crystal's structure or ground state is in some doubt; see the notes after the results.", "structure": {"cell": {"a": 5.537, "b": 5.591, "c": 5.771, "alpha": 91.2, "beta": 117.74, "gamma": 119.62}, "sites": [["Ca", "1a", 0, 0, 0], ["Y", "1a", 0.5514, 0.273, 0.8287], ["Y", "1a", 0.5636, 0.7853, 0.3396], ["V", "1a", 0.976, 0.4855, 0.4646], ["O", "1a", 0.0673, 0.3938, 0.1976], ["O", "1a", 0.0703, 0.2265, 0.6615], ["O", "1a", 0.442, 0.8372, 0.6651], ["O", "1a", 0.5185, 0.1246, 0.1876], ["O", "1a", 0.8072, 0.675, 0.192], ["O", "1a", 0.8353, 0.5899, 0.6559]], "relaxed_in": "r²SCAN+U (U = 1 eV on V)", "starting_structure": "a calculated one from the Alexandria database"}, "values": {"curie_temperature_K": 1.4, "mean_field_temperature_K": 1.9, "curie_weiss_temperature_K": 1.9, "model_keeps_the_order": true, "magnon_bandwidth_meV": 1.9, "spin_wave_stiffness_meV_Å2": 5.7, "exchange_stiffness_pJ_per_m": 0.02, "mean_spins_with_what_they_induce_μB": {"V": 1.0}, "chief_couplings": [{"pair": "V–V", "distance_Å": 5.54, "neighbours": 2, "J_meV": 0.02}, {"pair": "V–V", "distance_Å": 5.59, "neighbours": 2, "J_meV": 0.09}, {"pair": "V–V", "distance_Å": 5.59, "neighbours": 2, "J_meV": 0.06}, {"pair": "V–V", "distance_Å": 5.77, "neighbours": 2, "J_meV": 0.04}, {"pair": "V–V", "distance_Å": 5.79, "neighbours": 2, "J_meV": 0.04}, {"pair": "V–V", "distance_Å": 5.85, "neighbours": 2, "J_meV": -0.05}, {"pair": "V–V", "distance_Å": 8.07, "neighbours": 2, "J_meV": 0.03}, {"pair": "V–V", "distance_Å": 8.12, "neighbours": 2, "J_meV": 0.03}]}, "ground_state": {"method": "r²SCAN+U", "program": "dft", "energy_above_hull_meV_per_atom": 104, "magnetic_order": "ferromagnetic", "kind_of_order_is_decided_in_this_method": false}, "notes_on_the_results": {"notes": ["They are fitted to E = −Σ J e·e over pairs of unit vectors, so a positive J favours parallel spins. There are 9 couplings, out to 8.1 Å, which take in those of longer bonds. Of the couplings, 1 is too small to tell from none, and taken as none. The fit misses the energies by 0.00 meV per spin, where those energies span 0.49 meV per spin.", "All of one atom's couplings add up to: V +0.49 meV.", "In the model this order is stable against every small turn, so no spiral, canting or other order lies lower.", "The magnons are from linear spin-wave theory without anisotropy. Their stiffness is the geometric mean of three principal values that run from 3.1 to 11 meV Å².", "The remaining notes are on the crystal's structure and ground state.", "The magnetic order is undecided, since the lowest states are too close to rank with confidence.", "The gap depends on the order: in r²SCAN+U and on the same k-points, another state, with opposed spins and no net moment, has a gap that is 0.09 eV wider."]}, "run_times": {"this_property": ["r²SCAN+U single point, 28 runs (spin-polarised): from 12 s (20 atoms, 36 k-points) to 34 s (40 atoms, 16 k-points) on 16 vCPUs (AMD EPYC), summing to 9.6 min.", "UppASD, classical Heisenberg Monte Carlo temperature scan with the model's ground state and spin waves (1 spin and 8 couplings per cell, supercells of some thousands of spins): 20 s on 16 vCPUs (AMD EPYC).", "Together these used 2.6 vCPU-hours."]}}